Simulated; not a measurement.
{"material": "amorphous Ca₀.₈Si₀.₂O₁.₂ on Si", "family": "amorphous insulators on silicon, germanium and other cubic channels", "design": {"channel": "Si", "host": "Ca", "guest": "Si", "share": 0.2, "nitrogen": 0}, "what": "one cell of amorphous Ca₀.₈Si₀.₂O₁.₂", "formula": "Ca40O60Si10", "method": "Quenched from the melt with the learned potential PET-MAD, which also gave the vibrations, and relaxed with its cell in r²SCAN (our DFT code). The gap with vibrations is from one snapshot, so its difference from the gap at rest is noisy. A gap is at Γ. It passes over one filled level for every 20 anions, and up to as many empty ones that are spread over fewer than ten atoms. Our DFT code is version 0.2.0, and VASP is version 6.6.1, in our patched build r10. PET-MAD gives forces in two ways, as the gradient of its energy and by a quicker direct prediction, which needn't agree with it. This cell was quenched with the gradient, and the glasses in the method's own check against measurements with the direct forces. The optical permittivity is from r²SCAN in VASP.", "check_against_measurements": {"summary": "This method failed its check, against internal photoemission from one group on 12 channels and photoemission from seven groups on silicon. Between channels, a change in the insulator's conduction edge over the channel's valence edge was 0.68 eV off (root mean square), where 0.5 was allowed and predicting no change gives 0.70. A change of insulator was 0.69 eV off for electrons, against 0.64, and 0.87 for holes, against 0.92. Without silica, both were about twice as far off as predicting no change. Against internal photoemission, the conduction edges of insulators other than silica lay 0.5 eV too low on silicon, on average, and 0.5 eV too high on germanium. Barriers for holes were 0.7 eV too high on average, and Al₂O₃'s and HfO₂'s on silicon 0.9 to 2.3 eV too high. Nine of the alloy channels weren't compared, SiGe among them. The channel's gap, which the barrier for electrons subtracts, is unchecked, as are the density, the permittivity and the bonds.", "properties": {}}, "caveats": ["By our own rule, a cell is partly crystallised if its cations' strongest Bragg peak is over half a perfect crystal's. Glassy ones have 0.15 to 0.4 of it, and some lie between.", "The hybrid's gaps of these glasses can miss those of real films by about 2 eV either way. Silica's is 9.9 eV against a measured 8.9 (Afanas'ev and Stesmans, 2000)."], "quench_ps": 14.1, "partly_crystallised": false, "density_g_cm3": 2.83, "optical_permittivity_zz": 2.942, "gap_ev": {"r2scan": 3.541, "hse06": 4.516, "dielectric_dependent_pbe0": 6.036, "dielectric_dependent_pbe0_with_vibrations": 5.795}, "cations": {"Ca": {"anions_around": 5.45, "median_bond_angstrom": 2.35}, "Si": {"anions_around": 4.0, "median_bond_angstrom": 1.632}}, "largest_force_left_ev_angstrom": 0.06, "structure_from_learned_potential": {"lattice_angstrom": [[11.908, 0.0, 0.0], [0.0, 11.908, 0.0], [0.0, 0.0, 11.908]], "sites_fractional": [["Ca", 0.0771, 0.3481, 0.9859], ["O", 0.1022, 0.4501, 0.8283], ["Si", 0.6144, 0.7162, 0.5467], ["Ca", 0.4695, 0.5468, 0.0109], ["Ca", 0.0123, 0.1078, 0.8111], ["Ca", 0.17, 0.8759, 0.7246], ["O", 0.4323, 0.2998, 0.7727], ["Ca", 0.6427, 0.122, 0.6354], ["Ca", 0.7132, 0.9924, 0.4025], ["O", 0.9687, 0.3315, 0.187], ["Ca", 0.59, 0.5212, 0.7953], ["O", 0.3848, 0.5858, 0.8458], ["Si", 0.8759, 0.8294, 0.8595], ["Ca", 0.0205, 0.6902, 0.2835], ["Ca", 0.3135, 0.6762, 0.42], ["Ca", 0.6324, 0.035, 0.9055], ["O", 0.548, 0.5666, 0.2882], ["Si", 0.0798, 0.8667, 0.4769], ["Ca", 0.4252, 0.0026, 0.1134], ["O", 0.9461, 0.4997, 0.5808], ["O", 0.7598, 0.4022, 0.3778], ["O", 0.0383, 0.0626, 0.1826], ["O", 0.5511, 0.3786, 0.9425], ["Ca", 0.9541, 0.4152, 0.3994], ["O", 0.1028, 0.9185, 0.3475], ["O", 0.7454, 0.0559, 0.0607], ["Ca", 0.334, 0.7638, 0.9188], ["O", 0.9787, 0.7745, 0.4667], ["O", 0.39, 0.6974, 0.0983], ["O", 0.0938, 0.2703, 0.42], ["O", 0.5511, 0.9935, 0.7356], ["O", 0.6232, 0.9486, 0.209], ["O", 0.889, 0.7558, 0.743], ["Si", 0.6632, 0.0755, 0.1704], ["Ca", 0.5802, 0.8053, 0.8321], ["Ca", 0.6746, 0.3159, 0.2413], ["O", 0.0488, 0.9621, 0.5686], ["Si", 0.4546, 0.4677, 0.2841], ["O", 0.1902, 0.6916, 0.1988], ["O", 0.6353, 0.2126, 0.8301], ["Ca", 0.8939, 0.1674, 0.1152], ["O", 0.5589, 0.0518, 0.4739], ["Si", 0.4447, 0.3359, 0.6393], ["O", 0.9099, 0.5414, 0.2446], ["Ca", 0.079, 0.8702, 0.0158], ["Ca", 0.2146, 0.4981, 0.2055], ["Si", 0.2962, 0.7705, 0.1666], ["O", 0.2604, 0.8793, 0.0919], ["Ca", 0.3827, 0.0204, 0.8232], ["O", 0.8015, 0.0559, 0.5686], ["Ca", 0.788, 0.8633, 0.0978], ["O", 0.7831, 0.4695, 0.7944], ["O", 0.4812, 0.9173, 0.9592], ["Ca", 0.3965, 0.6607, 0.6694], ["O", 0.1961, 0.053, 0.7806], ["O", 0.9029, 0.9986, 0.3544], ["Ca", 0.9554, 0.1321, 0.5018], ["O", 0.9663, 0.9324, 0.8622], ["O", 0.4099, 0.4455, 0.1578], ["O", 0.5568, 0.1552, 0.1452], ["O", 0.6125, 0.6423, 0.9355], ["O", 0.1504, 0.7604, 0.8826], ["O", 0.32, 0.0489, 0.5127], ["Ca", 0.2848, 0.9747, 0.3518], ["O", 0.2089, 0.3296, 0.1168], ["O", 0.75, 0.8772, 0.8837], ["O", 0.9747, 0.5033, 0.0386], ["Si", 0.9089, 0.4471, 0.1454], ["O", 0.9046, 0.7475, 0.968], ["Ca", 0.8572, 0.8837, 0.5934], ["Ca", 0.4599, 0.9303, 0.5776], ["Ca", 0.6125, 0.4292, 0.4857], ["Ca", 0.7389, 0.5858, 0.3154], ["O", 0.9639, 0.8565, 0.1842], ["O", 0.5401, 0.2702, 0.5711], ["Ca", 0.77, 0.6095, 0.0177], ["Ca", 0.2722, 0.4606, 0.7594], ["O", 0.3418, 0.5002, 0.3546], ["Ca", 0.1985, 0.1509, 0.613], ["O", 0.3641, 0.814, 0.2797], ["Ca", 0.9614, 0.3779, 0.7212], ["O", 0.319, 0.3098, 0.5936], ["O", 0.4436, 0.1708, 0.9456], ["O", 0.359, 0.836, 0.7405], ["Ca", 0.4399, 0.1763, 0.4231], ["Ca", 0.0786, 0.625, 0.5516], ["O", 0.1934, 0.8004, 0.5111], ["Ca", 0.8083, 0.5983, 0.6579], ["O", 0.1099, 0.5475, 0.3802], ["O", 0.9312, 0.2359, 0.9358], ["Si", 0.5167, 0.2635, 0.8776], ["O", 0.3263, 0.1233, 0.2461], ["O", 0.4809, 0.4674, 0.6385], ["Si", 0.9949, 0.9626, 0.2649], ["O", 0.7788, 0.4199, 0.1029], ["Ca", 0.7625, 0.3327, 0.92], ["O", 0.4832, 0.7326, 0.506], ["O", 0.6069, 0.6872, 0.6829], ["O", 0.7435, 0.1419, 0.2584], ["Ca", 0.3888, 0.2612, 0.1192], ["Ca", 0.5464, 0.7523, 0.2098], ["Ca", 0.145, 0.2117, 0.2479], ["O", 0.5072, 0.3509, 0.3343], ["O", 0.2483, 0.5654, 0.599], ["O", 0.6882, 0.8269, 0.5183], ["Ca", 0.0356, 0.6164, 0.8922], ["O", 0.0191, 0.2128, 0.6611], ["O", 0.722, 0.7086, 0.1713], ["O", 0.6842, 0.6074, 0.4998], ["Ca", 0.2165, 0.4158, 0.4747]]}, "structure_after_r2scan": {"lattice_angstrom": [[11.825, -0.04, 0.18], [-0.04, 11.859, -0.002], [0.18, -0.002, 11.903]], "sites_fractional": [["Ca", 0.0742, 0.349, 0.9896], ["O", 0.0985, 0.4523, 0.8332], ["Si", 0.619, 0.716, 0.5397], ["Ca", 0.4733, 0.5569, 0.0167], ["Ca", 0.0182, 0.1055, 0.8091], ["Ca", 0.1691, 0.8699, 0.7337], ["O", 0.4415, 0.3121, 0.7756], ["Ca", 0.6397, 0.1359, 0.6225], ["Ca", 0.7248, 0.9975, 0.3975], ["O", 0.9607, 0.3231, 0.1706], ["Ca", 0.5798, 0.5159, 0.7951], ["O", 0.3892, 0.5866, 0.8499], ["Si", 0.8939, 0.8243, 0.8454], ["Ca", 0.0215, 0.6929, 0.2966], ["Ca", 0.2968, 0.6665, 0.4351], ["Ca", 0.6507, 0.0305, 0.8836], ["O", 0.5411, 0.5597, 0.3086], ["Si", 0.0722, 0.8709, 0.4869], ["Ca", 0.4216, 0.0174, 0.0901], ["O", 0.9447, 0.4925, 0.5882], ["O", 0.7549, 0.3935, 0.3821], ["O", 0.0527, 0.0489, 0.1717], ["O", 0.5454, 0.3756, 0.9568], ["Ca", 0.9458, 0.4201, 0.4088], ["O", 0.1022, 0.9116, 0.3518], ["O", 0.7497, 0.0329, 0.0478], ["Ca", 0.3433, 0.7667, 0.9223], ["O", 0.9665, 0.7827, 0.4783], ["O", 0.4014, 0.7099, 0.1043], ["O", 0.0856, 0.2816, 0.4115], ["O", 0.5571, 0.9989, 0.7204], ["O", 0.6281, 0.9389, 0.2119], ["O", 0.935, 0.7359, 0.7428], ["Si", 0.6669, 0.0617, 0.159], ["Ca", 0.5867, 0.8051, 0.8172], ["Ca", 0.6786, 0.3009, 0.2458], ["O", 0.0454, 0.9735, 0.5728], ["Si", 0.4454, 0.4646, 0.2882], ["O", 0.1845, 0.6882, 0.1841], ["O", 0.6337, 0.2141, 0.8349], ["Ca", 0.9003, 0.15, 0.1056], ["O", 0.5673, 0.0615, 0.462], ["Si", 0.4381, 0.342, 0.64], ["O", 0.9205, 0.5337, 0.2487], ["Ca", 0.0864, 0.872, 0.0296], ["Ca", 0.2072, 0.4965, 0.2174], ["Si", 0.2959, 0.7692, 0.1723], ["O", 0.2666, 0.8862, 0.1067], ["Ca", 0.3904, 0.0193, 0.8129], ["O", 0.8013, 0.0665, 0.5671], ["Ca", 0.7867, 0.8474, 0.1089], ["O", 0.7781, 0.4702, 0.8058], ["O", 0.4921, 0.9226, 0.945], ["Ca", 0.3977, 0.6621, 0.6704], ["O", 0.203, 0.0502, 0.7795], ["O", 0.9162, 0.0208, 0.3537], ["Ca", 0.9611, 0.1411, 0.5049], ["O", 0.9855, 0.9257, 0.8613], ["O", 0.3986, 0.4624, 0.1625], ["O", 0.5647, 0.1461, 0.1331], ["O", 0.614, 0.6473, 0.9217], ["O", 0.1592, 0.7609, 0.8986], ["O", 0.3246, 0.0468, 0.503], ["Ca", 0.2841, 0.9742, 0.3409], ["O", 0.2076, 0.3331, 0.1173], ["O", 0.7724, 0.8776, 0.8115], ["O", 0.961, 0.5032, 0.033], ["Si", 0.9041, 0.4447, 0.1451], ["O", 0.8887, 0.7523, 0.9634], ["Ca", 0.8418, 0.8947, 0.6117], ["Ca", 0.4713, 0.9313, 0.5635], ["Ca", 0.5989, 0.4421, 0.4752], ["Ca", 0.7365, 0.5714, 0.3006], ["O", 0.957, 0.8529, 0.1967], ["O", 0.5285, 0.2776, 0.5615], ["Ca", 0.766, 0.6013, 0.0038], ["Ca", 0.2699, 0.464, 0.7661], ["O", 0.3336, 0.485, 0.3687], ["Ca", 0.2047, 0.1428, 0.6153], ["O", 0.3488, 0.7989, 0.2955], ["Ca", 0.959, 0.3747, 0.7333], ["O", 0.3079, 0.3154, 0.6107], ["O", 0.4309, 0.1732, 0.9463], ["O", 0.3654, 0.8356, 0.7413], ["Ca", 0.4392, 0.1765, 0.4126], ["Ca", 0.0662, 0.636, 0.5746], ["O", 0.1811, 0.8014, 0.5274], ["Ca", 0.8069, 0.5958, 0.6626], ["O", 0.1128, 0.564, 0.3967], ["O", 0.9286, 0.2335, 0.93], ["Si", 0.5132, 0.2645, 0.8832], ["O", 0.3268, 0.1297, 0.2417], ["O", 0.4737, 0.4745, 0.6342], ["Si", 0.0008, 0.9621, 0.2672], ["O", 0.7684, 0.4268, 0.1167], ["Ca", 0.7567, 0.3313, 0.9302], ["O", 0.487, 0.7289, 0.5011], ["O", 0.612, 0.6802, 0.6749], ["O", 0.7521, 0.1297, 0.2402], ["Ca", 0.394, 0.2737, 0.1221], ["Ca", 0.5405, 0.7516, 0.2392], ["Ca", 0.1434, 0.2114, 0.2442], ["O", 0.501, 0.3418, 0.315], ["O", 0.2396, 0.5731, 0.612], ["O", 0.6832, 0.8358, 0.519], ["Ca", 0.0374, 0.6202, 0.8951], ["O", 0.0297, 0.2172, 0.6632], ["O", 0.7073, 0.6936, 0.1654], ["O", 0.6959, 0.6135, 0.4877], ["Ca", 0.1977, 0.4169, 0.4933]]}, "run_times": ["r²SCAN and HSE06 on the channel's crystal in our DFT code (8 atoms): 26 s on 16 vCPUs (Intel Xeon).", "melt and quench of the insulator on the channel with PET-MAD, 10 runs (225 atoms): 544 to 1,402 s each on 16 vCPUs (AMD EPYC, Intel Xeon).", "r²SCAN relaxation of the stack in our DFT code, 10 runs (225 atoms): 125 to 581 s each on 16 vCPUs (AMD EPYC, Intel Xeon).", "melt, quench and vibrations of the glass with PET-MAD, on its energy's gradient, 6 runs (110 atoms): 2,086 to 2,393 s each on 4 vCPUs (Intel Xeon).", "r²SCAN relaxation of the glass in our DFT code, 6 runs (110 atoms): 94 to 356 s each on 16 vCPUs (AMD EPYC, Intel Xeon).", "levels of the glass in our DFT code, once with HSE06 and twice with dielectric-dependent PBE0, 6 runs (110 atoms): 266 to 454 s each on 16 vCPUs (AMD EPYC, Intel Xeon)."]}